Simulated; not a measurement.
{"material": "Ti6Ge5", "space_group": "Ibam (72)", "method": "Plane-wave PAW DFT in our DFT code, on a perfect, fully ordered crystal, which may really be disordered, or stable only at another pressure or temperature. The main method, r²SCAN, relaxed it at 0 K within its space group, and searched its primitive cell for a lower electronic or magnetic state. Its Fermi surface is in r²SCAN, PBEsol, LAK (the meta-GGA of Lebeda, Aschebrock and Kümmel), HSE06 and r²SCAN with spin–orbit coupling, all from that structure and any moments, with no further search. Spin–orbit coupling is left out unless it's named. The interpolated bands were cut into sheets at a row of energies, for a thermal mean at 295 K, and Chambers's formula was summed over the electrons' semiclassical orbits on them, without magnetic breakdown. Except in any section on phonons, the scattering isn't calculated. Every state is assumed to have either the same mean free path λ or the same relaxation time, whose size then cancels from the weak-field Hall coefficient. In r²SCAN, PBEsol, LAK, HSE06 and r²SCAN with spin–orbit coupling the sheets are the program's coarser ones, since the run with the usual ones failed. The Hall tensors for assumed scattering in r²SCAN, PBEsol, LAK, HSE06 and r²SCAN with spin–orbit coupling, at 295 K, and any bands' parts of them, come instead from further runs, in which our own code summed the weak-field limit of Chambers's formula over the sheets' triangles, with no orbits. Those sheets were cut at the usual accuracy, though in HSE06 without the program's optional refinement.", "definitions": "The Hall tensor R is that of E = (R B) × J, and is negative for electrons. Its mean is a third of its trace. The Hall density is 1/|eR|, from that mean, and counts the carriers only for a single round pocket. ρλ is the resistivity times an equal path, and its mean is that of the mean conductivity. The Hall mobility is the size of the mean R over the mean resistivity, so in an anisotropic metal it mixes directions. It's left out where the anisotropy is extreme, or puts it above the mobility for every choice of axes. The ballistic conductance is per area of the named plane. x lies along a, y in the plane of a and b, and z at right angles to both.", "tests": "Our tests, as shares of a Hall tensor's largest component (or of 0.5e-10 m³/C, if that is more), for assumed scattering: in the main method, finer meshes and sheets moved about 4,000 metals' tensors at 0 K by a median 0.3%, about one in 100 by over 10%, and the worst by 56%. Our own sum over the triangles stands in for the orbits where the usual sheets failed, where ρλ differs over tenfold between directions, or where the tensors at 0 and 295 K lie very far apart. In PBEsol, VASP with BoltzTraP2 repeated 131 cells of up to 8 atoms within a median 2.5% for equal paths and 5% for equal times, though a tenth were over about 20% off, and the worst 73%. The finer settings moved the mean transverse magnetoresistance at 100 T nm by a median 0.3% of itself and up to 20%, where it's over 0.001%. HSE06's k-mesh is twice as coarse as the others', and neither it nor the phonons' meshes were tested.", "lab_check": "Our Hall coefficients missed their lab check, which was fixed beforehand for equal paths. In 15 nonmagnetic compounds at room temperature, two of them silicides and none an aluminide, the main method's differed from the measured ones by a median 59%, with one sign wrong, and 5 of 14 elements' signs were wrong too. For equal times the compounds' differed by 57%, with no sign wrong. With the phonons' own scattering they differed by 39%, with no sign wrong, in the 14 that gave a value. Most of the measurements are of films or were read off figures, and three doubtful ones were left out. Other studies of three of our worst misses, which we looked for only afterwards, differ from those used by up to tenfold and lie nearer to ours, so these figures may overstate our errors up to twofold.", "series": ["The Ge–Ti system: Hall coefficients"], "doubts": ["Some of these results are doubtful; see the notes after them."], "with_the_phonons'_scattering": "Its phonons weren't calculated, so its stability is unchecked too.", "Hall_coefficient_at_295_K_for_assumed_scattering_1e-10_m3_C": {"r²SCAN": {"equal_mean_free_paths": {"field along a": 2.23, "field along b": 0.286, "field along c": -3.48, "mean": -0.319}, "equal_relaxation_times": {"field along a": 7.5, "field along b": 0.096, "field along c": 0.888, "mean": 2.83}}, "PBEsol": {"equal_mean_free_paths": {"field along a": 2.79, "field along b": -0.944, "field along c": -2.95, "mean": -0.368}, "equal_relaxation_times": {"field along a": 8.01, "field along b": -0.62, "field along c": 0.486, "mean": 2.62}}, "LAK": {"equal_mean_free_paths": {"field along a": 2.64, "field along b": 0.24, "field along c": -2.76, "mean": 0.043}, "equal_relaxation_times": {"field along a": 7.54, "field along b": 0.059, "field along c": 1.58, "mean": 3.06}}, "HSE06": {"equal_mean_free_paths": {"field along a": 1.76, "field along b": 1.42, "field along c": -8.27, "mean": -1.7}, "equal_relaxation_times": {"field along a": 8.0, "field along b": 0.21, "field along c": -1.47, "mean": 2.25}}, "r²SCAN with spin–orbit coupling": {"equal_mean_free_paths": {"field along a": 2.44, "field along b": 0.217, "field along c": -3.77, "mean": -0.372}, "equal_relaxation_times": {"field along a": 7.42, "field along b": -0.086, "field along c": 0.974, "mean": 2.77}}}, "its_mean_for_equal_paths": {"sign": "It's within 0.05e-10 m³/C of zero in at least one method, so its sign is unsure.", "range_across_methods_1e-10_m3_C": 1.74, "as_percent_of_their_mean_size": 310.0, "equal_times_give_the_opposite_sign_in": ["r²SCAN", "PBEsol", "HSE06", "r²SCAN with spin–orbit coupling"]}, "by_band_in_r²SCAN_for_equal_paths": {"about": "The bands near the Fermi level, upwards in energy, but for those with next to no part. Two that a screw axis sticks together on a face of the zone count as one.", "bands": [{"percent_of_the_conductivity": 0.1, "part_of_the_mean_Hall_coefficient_1e-10_m3_C": 0.031}, {"percent_of_the_conductivity": 7.5, "part_of_the_mean_Hall_coefficient_1e-10_m3_C": 1.55}, {"percent_of_the_conductivity": 16.1, "part_of_the_mean_Hall_coefficient_1e-10_m3_C": 1.87}, {"percent_of_the_conductivity": 26.7, "part_of_the_mean_Hall_coefficient_1e-10_m3_C": 1.05}, {"percent_of_the_conductivity": 34.0, "part_of_the_mean_Hall_coefficient_1e-10_m3_C": -2.05}, {"percent_of_the_conductivity": 15.6, "part_of_the_mean_Hall_coefficient_1e-10_m3_C": -2.74}, {"percent_of_the_conductivity": 0.0, "part_of_the_mean_Hall_coefficient_1e-10_m3_C": -0.018}]}, "magnetoresistance": {"about": "The rise of the resistivity in a field, in % and to no finer than 0.001, for equal paths. It depends only on the field times the path. A mean is over fields and currents along x, y and z. These values have no lab check.", "transverse_mean": {"r²SCAN": {"100 T nm": 4.8, "1000 T nm": 96.0}, "PBEsol": {"100 T nm": 4.8, "1000 T nm": 97.0}, "LAK": {"100 T nm": 4.7, "1000 T nm": 94.0}, "HSE06": {"100 T nm": 4.7, "1000 T nm": 97.0}, "r²SCAN with spin–orbit coupling": {"100 T nm": 4.6, "1000 T nm": 96.0}}, "longitudinal_mean": {"r²SCAN": {"100 T nm": 2.1, "1000 T nm": 32.0}, "PBEsol": {"100 T nm": 2.2, "1000 T nm": 32.0}, "LAK": {"100 T nm": 2.1, "1000 T nm": 31.0}, "HSE06": {"100 T nm": 2.2, "1000 T nm": 33.0}, "r²SCAN with spin–orbit coupling": {"100 T nm": 2.0, "1000 T nm": 30.0}}, "in_r²SCAN_at_100_T_nm": {"field along x": {"current along x": 1.9, "current along y": 5.8, "current along z": 2.3}, "field along y": {"current along x": 9.1, "current along y": 3.5, "current along z": 4.1}, "field along z": {"current along x": 2.7, "current along y": 4.7, "current along z": 0.94}}}, "Fermi_surface": {"r²SCAN": {"rho_lambda_1e-16_ohm_m2": {"along a": 25.3, "along b": 42.5, "along c": 14.0, "mean": 22.3}, "mean_speed_1e5_m_s": 1.87, "ballistic_conductance_1e15_S_m2": {"(001)": 0.443, "(100)": 0.297, "(010)": 0.209, "(110)": 0.288, "(101)": 0.412, "(011)": 0.432, "(111)": 0.405}}, "PBEsol": {"rho_lambda_1e-16_ohm_m2": {"along a": 24.8, "along b": 43.0, "along c": 13.3, "mean": 21.7}, "mean_speed_1e5_m_s": 1.76, "ballistic_conductance_1e15_S_m2": {"(001)": 0.461, "(100)": 0.307, "(010)": 0.209, "(110)": 0.295, "(101)": 0.427, "(011)": 0.449, "(111)": 0.42}}, "LAK": {"rho_lambda_1e-16_ohm_m2": {"along a": 24.3, "along b": 42.0, "along c": 14.0, "mean": 22.0}, "mean_speed_1e5_m_s": 1.94, "ballistic_conductance_1e15_S_m2": {"(001)": 0.442, "(100)": 0.307, "(010)": 0.213, "(110)": 0.297, "(101)": 0.414, "(011)": 0.432, "(111)": 0.408}}, "HSE06": {"rho_lambda_1e-16_ohm_m2": {"along a": 29.7, "along b": 40.3, "along c": 16.1, "mean": 24.8}, "mean_speed_1e5_m_s": 2.3, "ballistic_conductance_1e15_S_m2": {"(001)": 0.388, "(100)": 0.255, "(010)": 0.208, "(110)": 0.255, "(101)": 0.361, "(011)": 0.38, "(111)": 0.357}}, "r²SCAN with spin–orbit coupling": {"rho_lambda_1e-16_ohm_m2": {"along a": 25.6, "along b": 42.8, "along c": 14.0, "mean": 22.4}, "mean_speed_1e5_m_s": 1.85, "ballistic_conductance_1e15_S_m2": {"(001)": 0.44, "(100)": 0.294, "(010)": 0.208, "(110)": 0.285, "(101)": 0.41, "(011)": 0.429, "(111)": 0.403}}}, "at_0_K": {"Hall_coefficient_1e-10_m3_C": {"r²SCAN": {"equal_mean_free_paths": {"field along a": 0.107, "field along b": -1.72, "field along c": -4.27, "mean": -1.96}, "equal_relaxation_times": {"field along a": 6.32, "field along b": -0.828, "field along c": 0.593, "mean": 2.03}}}, "largest_change_of_a_component_with_finer_meshes_and_sheets_in_r²SCAN": {"equal_mean_free_paths": {"1e-10_m3_C": 0.041, "percent_of_the_largest_component": 1.0}, "equal_relaxation_times": {"1e-10_m3_C": 0.042, "percent_of_the_largest_component": 0.7}}}, "copper_calculated_likewise": {"Hall_coefficient_at_295_K_1e-10_m3_C": {"with_the_phonons'_scattering": {"r²SCAN": -0.399, "PBEsol": -0.389, "RPBE": -0.477}, "equal_mean_free_paths": {"r²SCAN": -0.357, "PBEsol": -0.358, "LAK": -0.35, "HSE06": -0.375}, "equal_relaxation_times": {"r²SCAN": -0.452, "PBEsol": -0.453, "LAK": -0.444, "HSE06": -0.472}}, "transverse_magnetoresistance_at_100_T_nm_percent": {"r²SCAN": 0.027, "PBEsol": 0.027, "LAK": 0.027, "HSE06": 0.028}}, "structure_in_r²SCAN": {"conventional_cell": {"lengths_A": [7.9308, 16.8773, 5.2127], "angles_deg": [90.0, 90.0, 90.0]}, "primitive_vectors_A": [[-3.9654, 8.4387, 2.6063], [3.9654, -8.4387, 2.6063], [3.9654, 8.4387, -2.6063]], "fractional_sites": [["Ti", 0.5587, 0.25, 0.3087], ["Ti", 0.9413, 0.25, 0.6913], ["Ti", 0.4413, 0.75, 0.6913], ["Ti", 0.0587, 0.75, 0.3087], ["Ti", 0.1418, 0.1131, 0.2549], ["Ti", 0.8582, 0.8869, 0.7451], ["Ti", 0.6418, 0.3869, 0.0286], ["Ti", 0.3582, 0.6131, 0.9714], ["Ti", 0.4371, 0.2421, 0.6792], ["Ti", 0.5629, 0.7579, 0.3208], ["Ti", 0.9371, 0.2579, 0.1951], ["Ti", 0.0629, 0.7421, 0.8049], ["Ge", 0.25, 0.25, 0.0], ["Ge", 0.75, 0.75, 0.0], ["Ge", 0.5678, 0.0972, 0.6649], ["Ge", 0.4322, 0.9028, 0.3351], ["Ge", 0.0678, 0.4028, 0.4706], ["Ge", 0.9322, 0.5972, 0.5294], ["Ge", 0.7892, 0.2004, 0.9896], ["Ge", 0.2108, 0.7996, 0.0104], ["Ge", 0.2892, 0.2996, 0.5889], ["Ge", 0.7108, 0.7004, 0.4111]]}, "notes_on_the_results": {"doubts": ["In HSE06 the program warned of a possible lower state, with a gap or unpaired spins, though true metals can get that warning too. None was searched for.", "The mean Hall coefficient's sign depends on the scattering: r²SCAN's for equal paths is the opposite of that for equal times, and so may be wrong.", "In r²SCAN its bands' parts of the mean Hall coefficient for equal paths nearly cancel, so unequal scattering could change even its sign.", "In r²SCAN its ρλ differs 3-fold between directions, so a polycrystal's Hall coefficient can lie far from this mean.", "In r²SCAN, PBEsol and LAK the Hall tensor's terms change sharply with energy, which our row of energies may not resolve, so at 295 K it may be 10% off or more."]}, "run_times": ["relaxation of the crystal in our DFT code, with no result as it ran out of memory: 3,659 s on 32 vCPUs (Intel Xeon).", "r²SCAN relaxation of the crystal, with a search for lower electronic states, in our DFT code (22 atoms): 453 s on one H100.", "r²SCAN Fermi sheets at 295 K, with their orbits in a magnetic field, in our DFT code, in which at least one calculation stopped for want of memory: 858 s on 16 vCPUs (Intel Xeon).", "r²SCAN Fermi sheets at 295 K, with their orbits in a magnetic field, in our DFT code (22 atoms): 220 s on 16 vCPUs (AMD EPYC).", "r²SCAN Fermi sheets at 0 K, with their orbits in a magnetic field, in our DFT code, 2 runs (22 atoms): 343 to 654 s each on 16 vCPUs (Intel Xeon).", "PBEsol Fermi sheets at 295 K, with their orbits in a magnetic field, in our DFT code, in which at least one calculation stopped for want of memory: 693 s on 16 vCPUs (Intel Xeon).", "PBEsol Fermi sheets at 295 K, with their orbits in a magnetic field, in our DFT code (22 atoms): 390 s on 16 vCPUs (Intel Xeon).", "LAK Fermi sheets at 295 K, with their orbits in a magnetic field, in our DFT code, in which at least one calculation stopped for want of memory: 791 s on 16 vCPUs (AMD EPYC 9755).", "LAK Fermi sheets at 295 K, with their orbits in a magnetic field, in our DFT code (22 atoms): 545 s on 16 vCPUs (Intel Xeon).", "HSE06 Fermi sheets at 295 K, with their orbits in a magnetic field, in our DFT code, in which at least one calculation stopped for want of memory: 1,627 s on 16 vCPUs (Intel Xeon).", "HSE06 Fermi sheets at 295 K, with their orbits in a magnetic field, in our DFT code (22 atoms): 878 s on 16 vCPUs (Intel Xeon).", "r²SCAN with spin–orbit coupling Fermi sheets at 295 K, with their orbits in a magnetic field, in our DFT code, in which at least one calculation stopped for want of memory, 2 runs: 205 to 517 s each on 16 vCPUs (AMD EPYC 9R45, Intel Xeon).", "r²SCAN with spin–orbit coupling Fermi sheets at 295 K, with their orbits in a magnetic field, in our DFT code (22 atoms): 307 s on 32 vCPUs (AMD EPYC).", "r²SCAN Fermi sheets at 295 K, for the sum over their triangles, in our DFT code, in which at least one calculation stopped for want of memory: 1,135 s on 16 vCPUs (Intel Xeon).", "r²SCAN Fermi sheets at 295 K, for the sum over their triangles, in our DFT code (22 atoms): 1,416 s on 32 vCPUs (Intel Xeon).", "PBEsol Fermi sheets at 295 K, for the sum over their triangles, in our DFT code, in which at least one calculation stopped for want of memory: 522 s on 16 vCPUs (Intel Xeon).", "PBEsol Fermi sheets at 295 K, for the sum over their triangles, in our DFT code (22 atoms): 1,625 s on 32 vCPUs (Intel Xeon).", "LAK Fermi sheets at 295 K, for the sum over their triangles, in our DFT code, in which at least one calculation stopped for want of memory, 2 runs: 279 to 545 s each on 16 vCPUs (AMD EPYC, Intel Xeon).", "LAK Fermi sheets at 295 K, for the sum over their triangles, in our DFT code, 2 runs (22 atoms): 327 to 820 s each on 32 vCPUs (AMD EPYC, Intel Xeon).", "HSE06 Fermi sheets at 295 K, for the sum over their triangles, in our DFT code (22 atoms): 487 s on 16 vCPUs (AMD EPYC).", "r²SCAN with spin–orbit coupling Fermi sheets at 295 K, for the sum over their triangles, in our DFT code, in which at least one calculation stopped for want of memory, 2 runs: 281 to 440 s each on 16 vCPUs (AMD EPYC, Intel Xeon).", "r²SCAN with spin–orbit coupling Fermi sheets at 295 K, for the sum over their triangles, in our DFT code, in which at least one calculation stopped for want of memory, 2 runs: 527 to 886 s each on 32 vCPUs (AMD EPYC).", "r²SCAN with spin–orbit coupling Fermi sheets at 295 K, for the sum over their triangles, in our DFT code, 2 runs (22 atoms): 1,278 to 6,828 s each on 32 vCPUs (AMD EPYC, Intel Xeon)."]}